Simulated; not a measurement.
{"formula": "BaScHS2", "space_group": "P4/mmm", "property": "relaxed structure and formation energy", "method": {"name": "r²SCAN", "program": "dft", "known_error": "On compounds other than oxides and halides in our tests, it missed measured formation enthalpies by 0.06 eV per atom and volumes by 1.6% on average. Its competing phases and elements may have used any of our builds. Put on one zero, their energies agreed within 0.13 meV per atom in nine of ten, but about one magnetic run in fifty ended in another state."}, "notes": ["A learned potential took the relaxation's first steps, and DFT finished it. No distortion of lower symmetry was looked for, except any that an order of spins or orbitals brings, so the crystal may be unstable against one.", "The hull is built from a list of measured and predicted phases of these elements, in the same method. Most of those were relaxed by a learned potential and then loosely by DFT, which in a few left the potential's cell as it was.", "In our tests the cohesive energies of 22 transition metals missed by 0.4 eV per atom on average, and a compound carries its elements' errors in proportion.", "The formation energy leaves out zero-point energy, which matters with so much hydrogen.", "Our list of phases has no other structure of this formula, so none was compared.", "The gap in r²SCAN is typically 20 to 30% too narrow, by our tests."], "structure": {"cell": {"a": 5.074, "c": 4.132}, "sites": [["Ba", "1a", 0, 0, 0], ["Sc", "1d", 0.5, 0.5, 0.5], ["H", "1c", 0.5, 0.5, 0], ["S", "2e", 0, 0.5, 0.5]], "relaxed_in": "r²SCAN", "before_relaxation": {"source": "a calculated one from the Alexandria database", "space_group": "P4/mmm", "cell": {"a": 5.083, "c": 4.164}, "sites": [["Ba", "1a", 0, 0, 0], ["Sc", "1d", 0.5, 0.5, 0.5], ["H", "1c", 0.5, 0.5, 0], ["S", "2e", 0, 0.5, 0.5]]}}, "values": {"formation_energy_eV_per_atom": -1.879, "energy_above_hull_meV_per_atom": 32, "cohesive_energy_eV_per_atom": 4.74, "band_gap_eV": 1.7, "gap_is_direct": false, "least_direct_gap_eV": 2.09, "density_g_per_cm3": 3.86, "volume_Å3_per_atom": 21.28, "magnetic_order": "none", "dimensions_of_bonding": 3, "is_polar": false, "nearest_neighbours_Å": {"Sc–H": 2.07, "Sc–S": 2.54, "Ba–S": 3.27}, "neighbours": {"Ba": "8 S at 3.27 Å [BaS₈ cube]", "Sc": "2 H at 2.07 Å (180° apart) and 4 S at 2.54 Å [ScH₂S₄ octahedron]", "H": "2 Sc at 2.07 Å (180° apart)", "S": "2 Sc at 2.54 Å (180° apart) and 4 Ba at 3.27 Å"}, "lowest_mixture_of_other_formulas": [{"formula": "ScHS", "space_group": "P-6m2", "share_of_atoms": 0.6, "formation_energy_eV_per_atom": -1.567, "structure_is_from": "OQMD"}, {"formula": "BaS", "space_group": "Fm-3m", "share_of_atoms": 0.4, "formation_energy_eV_per_atom": -2.428, "structure_is_from": "the Materials Project"}], "energy_above_that_mixture_meV_per_atom": 32}, "notes_on_the_results": {"notes": ["Through its 8 S, Ba shares faces with 2 Ba, edges with 4 Ba and 8 Sc, and corners with 8 Ba. Through its 2 H and 4 S, Sc shares edges with 8 Ba, and corners with 6 Sc (Sc–H/S–Sc 180°).", "The formation energy is relative to bcc Ba, hcp Sc (ferromagnetic in r²SCAN, unlike the real metal; the moments lower that metal by about 40 meV per Sc atom), H₂ molecules and orthorhombic S₈.", "No moments survive from a start with parallel spins.", "The band gap is indirect, from A to R. The least direct gap lies at R."]}, "run_times": {"relaxation_and_ground_state": ["The learned potential PET-MAD, first guess at the structure, which DFT may not use (5 atoms): 14 s on 4 vCPUs (AMD EPYC).", "r²SCAN single point, 2 runs (5 atoms): 8 s (360 k-points) and 9 s (96 k-points, spin-polarised) on 4 vCPUs (Intel Xeon).", "r²SCAN relaxation (5 atoms, 96 k-points, 5 steps): 11 s on 4 vCPUs (Intel Xeon).", "r²SCAN single point with band energies, 2 runs (5 atoms, 96 k-points): 8 s (bands at 74 k-points) and 13 s (bands at 40 k-points) on 4 vCPUs (Intel Xeon).", "Together these used 4.2 vCPU-minutes."]}}